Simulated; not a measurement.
{"formula": "C6H8N2O", "space_group": "P2_1/c", "property": "electric field gradients and quadrupole couplings", "method": {"name": "r²SCAN+rVV10", "program": "dft", "known_error": "In our tests on 74 crystals, 83 quadrupole couplings of various elements lay typically 10% from the measured ones, and within 25% four times in five, though small ones can be far off."}, "notes": ["The gradients are for atoms at rest. Vzz is the tensor's principal value of largest size. A coupling is the size of eQVzz/h, for the isotope's tabulated quadrupole moment Q (Stone, IAEA, INDC(NDS)-0833, 2021). A site's number counts its element's sites in the structure's order.", "Our tests had no ²H, and no ¹⁴N in a molecule. Where water or a CH₃, NH₃ or NH₄ group turns, a measured coupling is an average, and can be far smaller.", "The remaining notes are on the crystal's structure and ground state.", "In a crystal of molecules, the gap in r²SCAN+rVV10 was typically 35 to 45% narrower than by G₀W₀ in our tests."], "caution": "Some of these results are doubtful; see the notes after them.", "structure": {"cell": {"a": 3.775, "b": 14.479, "c": 10.938, "beta": 94.6}, "sites": [["C", "4e", 0.0836, 0.0727, 0.3882], ["C", "4e", 0.0897, 0.0653, 0.1596], ["C", "4e", 0.1761, 0.1164, 0.272], ["C", "4e", 0.3534, 0.1912, 0.0583], ["C", "4e", 0.4205, 0.2367, 0.1673], ["C", "4e", 0.4134, 0.6698, 0.8228], ["H", "4e", 0.1527, 0.1183, 0.4655], ["H", "4e", 0.1457, 0.0713, 0.9739], ["H", "4e", 0.1994, 0.5564, 0.1164], ["H", "4e", 0.2222, 0.0068, 0.4022], ["H", "4e", 0.1942, 0.6688, 0.7514], ["H", "4e", 0.3108, 0.6496, 0.9092], ["H", "4e", 0.4168, 0.2186, 0.9702], ["H", "4e", 0.3953, 0.1178, 0.703], ["O", "4e", 0.0687, 0.0106, 0.8439], ["N", "4e", 0.1944, 0.1071, 0.0567], ["N", "4e", 0.3322, 0.1971, 0.2739]], "relaxed_in": "r²SCAN+rVV10", "starting_structure": "a measured one from the Crystallography Open Database"}, "values": {"sites": {"C1": {"Vzz_1e21_V_per_m2": 0.65, "asymmetry": 0.77}, "C2": {"Vzz_1e21_V_per_m2": 2.58, "asymmetry": 0.94}, "C3": {"Vzz_1e21_V_per_m2": 2.55, "asymmetry": 0.34}, "C4": {"Vzz_1e21_V_per_m2": -2.93, "asymmetry": 0.41}, "C5": {"Vzz_1e21_V_per_m2": -1.83, "asymmetry": 0.69}, "C6": {"Vzz_1e21_V_per_m2": 0.82, "asymmetry": 0.25}, "H1": {"Vzz_1e21_V_per_m2": 2.84, "asymmetry": 0.02, "isotope": "2H", "quadrupole_coupling_size_MHz": 0.197, "highest_NQR_line_MHz": 0.149}, "H2": {"Vzz_1e21_V_per_m2": 2.17, "asymmetry": 0.21, "isotope": "2H", "quadrupole_coupling_size_MHz": 0.15, "highest_NQR_line_MHz": 0.121}, "H3": {"Vzz_1e21_V_per_m2": 2.83, "asymmetry": 0.04, "isotope": "2H", "quadrupole_coupling_size_MHz": 0.196, "highest_NQR_line_MHz": 0.148}, "H4": {"Vzz_1e21_V_per_m2": 2.79, "asymmetry": 0.03, "isotope": "2H", "quadrupole_coupling_size_MHz": 0.193, "highest_NQR_line_MHz": 0.146}, "H5": {"Vzz_1e21_V_per_m2": 2.79, "asymmetry": 0.02, "isotope": "2H", "quadrupole_coupling_size_MHz": 0.193, "highest_NQR_line_MHz": 0.146}, "H6": {"Vzz_1e21_V_per_m2": 2.83, "asymmetry": 0.04, "isotope": "2H", "quadrupole_coupling_size_MHz": 0.196, "highest_NQR_line_MHz": 0.149}, "H7": {"Vzz_1e21_V_per_m2": 2.63, "asymmetry": 0.11, "isotope": "2H", "quadrupole_coupling_size_MHz": 0.182, "highest_NQR_line_MHz": 0.141}, "H8": {"Vzz_1e21_V_per_m2": 2.67, "asymmetry": 0.04, "isotope": "2H", "quadrupole_coupling_size_MHz": 0.184, "highest_NQR_line_MHz": 0.14}, "O": {"Vzz_1e21_V_per_m2": -12.6, "asymmetry": 0.75, "isotope": "17O", "quadrupole_coupling_size_MHz": 7.78, "highest_NQR_line_MHz": 2.15}, "N1": {"Vzz_1e21_V_per_m2": 3.03, "asymmetry": 0.85, "Vzz_axis": "at 86° to the line to its nearest atom, an H", "isotope": "14N", "quadrupole_coupling_size_MHz": 1.5, "highest_NQR_line_MHz": 1.44}, "N2": {"Vzz_1e21_V_per_m2": -10.1, "asymmetry": 0.4, "Vzz_axis": "at 59° to its shortest bond (to C)", "isotope": "14N", "quadrupole_coupling_size_MHz": 5.01, "highest_NQR_line_MHz": 4.25}}}, "ground_state": {"method": "r²SCAN+rVV10", "program": "dft", "energy_above_hull_meV_per_atom": 159, "magnetic_order": "none"}, "notes_on_the_results": {"notes": ["By Löwdin's projections, N1's p orbital along the axis of Vzz holds 1.19 electrons, and the two across it 1.40 each on average; N2's p orbital along the axis of Vzz holds 1.62 electrons, and the two across it 1.13 each on average. These counts move charge from anions to cations, so they compare only between sites with like neighbours, and to about 0.03 electron. In our tests such counts followed large changes of a gradient, but not always those of about 10%.", "Where the asymmetry is near 1, Vzz's sign and axis say little.", "The remaining notes are on the crystal's structure and ground state.", "Its volume ends 9% smaller than in the measured structure from which it began. The calculation leaves out thermal and zero-point expansion."]}, "run_times": {"this_property": ["r²SCAN+rVV10 single point with electric field gradients (68 atoms, 72 k-points): 23 s on 16 vCPUs (Intel Xeon).", "r²SCAN+rVV10 single point (68 atoms, 72 k-points): 52 s on 16 vCPUs (Intel Xeon).", "Together these used 20 vCPU-minutes."]}}